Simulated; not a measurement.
{"formula": "SrMg3Ga", "space_group": "P2_1/m", "property": "surface energy and work function", "of": {"face": "(0 0 1)", "termination": "Mg, with Sr at 0.57 Å beneath it as cut"}, "method": {"name": "r²SCAN on a slab", "program": "dft", "known_error": "In our r²SCAN tests, work functions were 0.2 eV too low on average and up to 0.7 (37 faces of 16 crystals), and five elements' mean surface energies within 21% of measurement; compounds' are untested."}, "notes": ["The surface stress is rough: in our test on one face of a metal, it went from 0.8 to 1.9 N/m with the mesh and the thickness.", "The cut breaks 17.5 Sr–Mg (3.61 to 4.13 Å), 5.8 Mg–Ga (2.81 Å), 5.8 Mg–Mg (3.31 Å) and 5.8 Sr–Sr (4.15 Å) bonds per nm², for the two new faces together.", "The slab is bare and stoichiometric. A learned potential (PET-OMat) chose its cut and starting positions, from which r²SCAN relaxed it. A reconstruction may have been missed, and no other thickness was tried."], "structure": {"cell": {"a": 7.611, "b": 4.515, "c": 7.995, "beta": 106.48}, "sites": [["Sr", "2e", 0.1949, 0.25, 0.1777], ["Mg", "2e", 0.0952, 0.25, 0.6421], ["Mg", "2e", 0.6517, 0.25, 0.4741], ["Mg", "2e", 0.6507, 0.25, 0.1035], ["Ga", "2e", 0.4774, 0.25, 0.7429]], "relaxed_in": "r²SCAN", "starting_structure": "a calculated one from the Alexandria database", "slab": {"atoms": 20, "thickness_A": 15.3, "surface_cell": {"a": 4.51, "b": 7.61, "gamma": 90.0}}}, "values": {"surface_energy_J_per_m2": 0.61, "work_function_eV": 2.87, "tensile_surface_stress_averaged_over_directions_N_per_m": 0.5, "outer_atoms_move_out_from_slab_middle_A": {"Mg": -0.21}}, "ground_state": {"method": "r²SCAN", "program": "dft", "energy_above_hull_meV_per_atom": 26, "magnetic_order": "none"}, "run_times": {"this_property": ["The learned potential PET-OMat, first guess at the structure, which DFT may not use (10 atoms): 8 s on 4 vCPUs (AMD EPYC).", "The learned potential PET-OMat, screening and relaxations of candidate slabs, 3 runs (at most 112 atoms): from 52 s (1 face) to 3.2 min (12 faces) on 16 vCPUs (AMD EPYC), summing to 5.0 min.", "r²SCAN relaxation in a fixed cell, 3 runs (cell with vacuum, 4 steps): from 25 s (20 atoms, 40 k-points) to 61 s (30 atoms, 32 k-points) on 16 vCPUs (Intel Xeon), summing to 1.9 min.", "r²SCAN single point, 6 runs: from 18 s (10 atoms, 792 k-points) to 68 s (30 atoms, 72 k-points, cell with vacuum) on 16 vCPUs (Intel Xeon), summing to 3.3 min.", "Together these used 2.7 vCPU-hours.", "These runs were for 3 cuts of its faces together."]}}